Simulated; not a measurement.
{"formula": "GeS", "space_group": "I4/m", "property": "spin–orbit splittings at the band edges", "method": {"name": "r²SCAN with spin–orbit coupling", "program": "dft", "known_error": "In our tests on 11 semiconductors with no atom heavier than tellurium, r²SCAN's split-off energies were typically 5% under the measured ones (in Carrier and Wei, arXiv:cond-mat/0403409), while its gaps are usually too narrow, and its spin splittings have had only one test against measurement (Sakano et al., arXiv:1205.3005)."}, "notes": ["The bands, and so the gap, were made self-consistent with spin–orbit coupling, with no atom moved.", "The crystal has an inversion, which with time reversal keeps every level twofold, so no band's spins are split.", "Coordinates of k are in the reciprocal axes of the conventional cell.", "The remaining notes are on the crystal's structure and ground state.", "The gap in r²SCAN+rVV10 is typically 20 to 30% too narrow, by our tests."], "structure": {"cell": {"a": 10.664, "c": 3.462}, "sites": [["Ge", "8h", 0.1127, 0.2171, 0], ["S", "8h", 0.1379, 0.6625, 0]], "relaxed_in": "r²SCAN+rVV10", "starting_structure": "a calculated one from the Alexandria database"}, "values": {"r²SCAN_gap_without_the_coupling_eV": 1.47, "r²SCAN_gap_with_the_coupling_eV": 1.46, "valence_top_at": "near k = (0.23, 0.17, 0.02)", "conduction_bottom_at": "near k = (0.4, 0.2, 0.37)", "valence_spin_splitting_meV": 0, "valence_spin_splitting_coefficient_α_eV_Å": 0, "conduction_spin_splitting_meV": 0, "conduction_spin_splitting_coefficient_α_eV_Å": 0}, "measured": ["Measured on GeS (Pnma): band gap 1.77 eV (298 K).", "Measured on GeS (orthorhombic, Pnma): band gap 1.8 eV.", "Measured on GeS (Pnma): band gap 1.6 eV."], "ground_state": {"method": "r²SCAN+rVV10", "program": "dft", "energy_above_hull_meV_per_atom": 120, "magnetic_order": "none"}, "notes_on_the_results": {"notes": ["Without the coupling, neither edge is a threefold level that lies clear of the other bands, so no split-off energy is given.", "The remaining notes are on the crystal's structure and ground state.", "Another structure of this formula, a measured one (COD 2107064) in space group Pnma, whose strongest bonds, judged by their lengths, form layers, lies 100 meV per atom below the crystal."]}, "run_times": {"this_property": ["r²SCAN single point, 2 runs (8 atoms): 7 s (81 k-points) and 12 s (192 k-points) on 4 vCPUs (Intel Xeon).", "r²SCAN single point with band energies, 4 runs (8 atoms, 81 k-points): from 11 s (bands at 25 k-points) to 21 s (bands at 69 k-points) on 4 vCPUs (Intel Xeon), summing to 63 s.", "r²SCAN+SOC single point with band energies (8 atoms, 81 k-points, with a search for the band edges over many further k-points): 8 s on 16 vCPUs (AMD EPYC).", "Together these used 7.6 vCPU-minutes."]}}